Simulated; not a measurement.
{"series": "Capture at the levels of Cu_Zn–S_O in wurtzite ZnO", "what_changes": "the charge", "about": "These values are gathered from the members' own records, and the series may have further members that aren't given here. A pair of members is compared in the methods that have both. The methods disagree on it if two put it in opposite orders, each by more than any stated margin, and it's otherwise too close to tell if one is within that margin. Signs are counted likewise. A percentage is null where the mean size is within the margin. Agreement between methods doesn't show that they're right.", "quantities": [{"quantity": "the level above the valence band, in eV", "methods_and_checks": ["DFT, in supercells of 120 to 224 sites, with the screened hybrid HSE06, r²SCAN with 1/ε∞ of exact exchange (DD-r²SCAN), the middle-range hybrid HISS and plain r²SCAN. Each has its own band edges and its own curves, along the line between the two charges' minima. A small v is a vacancy. HSE06's levels passed their lab check, missing 55 measured ones, mostly in Si, Ge and GaN, by 0.13 eV on average (10% of the gap), while HISS's and r²SCAN's failed it. HSE06's differences within a host missed by 0.14 eV, nearly their own mean size, its only three in oxides were about 0.4 eV too shallow, and no gate oxide or silicon nitride was checked."], "members": [{"member": "(+2/+1)", "note": "Its own record has further notes. In Cu_Zn–S_O(+2), S has left its site. It's outside the gap in r²SCAN.", "HSE06": 0.42, "DD-r²SCAN": 0.66, "HISS": 1.05}, {"member": "(+1/0)", "HSE06": 0.49, "DD-r²SCAN": 0.89, "HISS": 0.73}]}, {"quantity": "the mean of the two charges' relaxation energies, in eV", "methods_and_checks": ["DFT, in supercells of 120 to 224 sites, with the screened hybrid HSE06, r²SCAN with 1/ε∞ of exact exchange (DD-r²SCAN), the middle-range hybrid HISS and plain r²SCAN. Each has its own band edges and its own curves, along the line between the two charges' minima. A small v is a vacancy. These missed their lab check: 20 in HSE06, mostly in GaN, were too large by 0.17 eV on average (53% of their mean), as an offset and not a factor, though changes within a host were good to 28%."], "members": [{"member": "(+2/+1)", "note": "Its own record has further notes. In Cu_Zn–S_O(+2), S has left its site. HSE06's, DD-r²SCAN's, HISS's and r²SCAN's rest on an extended curve.", "HSE06": 2.24, "DD-r²SCAN": 2.27, "HISS": 2.52}, {"member": "(+1/0)", "note": "r²SCAN's rests on an extended curve.", "HSE06": 0.62, "DD-r²SCAN": 0.65, "HISS": 0.71}]}, {"quantity": "the classical barrier to capturing an electron, in eV, where the level is in the gap and the curves give one under 2.5", "methods_and_checks": ["DFT, in supercells of 120 to 224 sites, with the screened hybrid HSE06, r²SCAN with 1/ε∞ of exact exchange (DD-r²SCAN), the middle-range hybrid HISS and plain r²SCAN. Each has its own band edges and its own curves, along the line between the two charges' minima. A small v is a vacancy. These missed their lab check: half of 16 in HSE06 were 0.12 to 2.3 eV where the measured activation energy is under 0.09, so a high one doesn't show that the real capture is slow."], "members": [{"member": "(+2/+1)", "note": "Its own record has further notes. In Cu_Zn–S_O(+2), S has left its site. HSE06's is 0.1 to 0.3, by where the extension begins. DD-r²SCAN's and HISS's rest on an extended curve.", "DD-r²SCAN": 0.07}, {"member": "(+1/0)", "note": "HSE06's, DD-r²SCAN's and HISS's rest on an extended curve."}]}, {"quantity": "the classical barrier to capturing a hole, in eV, where the level is in the gap and the curves give one under 2.5", "methods_and_checks": ["DFT, in supercells of 120 to 224 sites, with the screened hybrid HSE06, r²SCAN with 1/ε∞ of exact exchange (DD-r²SCAN), the middle-range hybrid HISS and plain r²SCAN. Each has its own band edges and its own curves, along the line between the two charges' minima. A small v is a vacancy. These missed their lab check: half of 16 in HSE06 were 0.12 to 2.3 eV where the measured activation energy is under 0.09, so a high one doesn't show that the real capture is slow."], "members": [{"member": "(+2/+1)", "note": "Its own record has further notes. In Cu_Zn–S_O(+2), S has left its site. DD-r²SCAN's rests on an extended curve."}, {"member": "(+1/0)", "note": "DD-r²SCAN's and r²SCAN's rest on an extended curve.", "HSE06": 0.01, "DD-r²SCAN": 0.03, "HISS": 0.0, "r²SCAN": 0.05}]}]}